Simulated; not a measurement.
{"material": "amorphous TiO₂", "defect": "H in place of O", "method": "These results are calculated by density functional theory, in the hybrid HSE06 unless a key names another functional. The film is modelled by 6 periodic cells, with no surface, which were chosen from 8 for a low energy and a wide gap. First the learned potential PET-MAD-S 1.6 quenched them from the melt at about 50 K/ps, with springs to keep hot anions from pairing. r²SCAN then aged each by keeping whichever of over 100 local disturbances lowered it, and r²SCAN+rVV10 relaxed it to zero stress. Plain r²SCAN then relaxed its atoms once more. Each site is a random O atom of a cell. The film only relaxes about the defect, and isn't melted or annealed with it, so an impurity that was there during growth may be bonded otherwise. Our plane-wave PAW DFT code relaxed each charge at fixed volume and spin, first in r²SCAN (500 eV) from distorted starts and from the neighbouring charges' structures, and then in HSE06 (450 eV) from the best of those, at Γ. Spin–orbit coupling and zero-point motion are left out. Charged cells have Kumagai and Oba's correction, and vertical levels that of Gake et al., both in our own code, with the film's dielectric constants from perturbation theory in r²SCAN, at Γ in one to three of its cells.", "known_error": "In our tests, mostly on vacancies, H and main-group guests in oxides and nitrides, a site's thermodynamic level in HSE06 moved by 0.05 eV in VASP at the same structures (root mean square), by 0.2 in a cell four times as large, and by 0.2 with 60% more starts, which moved a mean of six sites by 0.1. Most hardly moved, and a few by 1 eV or more. Those starts moved HSE06's vertical levels by 0.4 eV, and formation energies in both HSE06 and r²SCAN by 0.2, apart from two sites in Si₃N₄. Where we compared them, HSE06's gaps of such cells lay from about 1.5 eV under measured ones (SiO₂ and AlN) to about 1 over (Nb₂O₅), so whether a level near an edge is in a real film's gap isn't settled.", "check_against_measurements": "In HSE06, eleven vertical levels in amorphous oxides were 0.9 eV from measured absorption, photoemission and detrapping energies (root mean square), which misses our bar of 0.6, though an absorption also has the attraction that these leave out. The error in a change was 1.2 eV, against 2.1 for predicting none. HSE06's thermodynamic levels in two silicate glasses failed against redox potentials in melts: under 80% of pairs were in order, and changes were worse than predicting none. A melt compensates each charge and these cells don't, and the errors follow the defect's charge, by about 1 eV for each unit.", "definitions": "A level is the Fermi level at which two relaxed charges are equal in energy, whatever barrier lies between them. A vertical level keeps the atoms of its first charge, and has no attraction between electron and hole. Each method's edges are its own highest filled and lowest empty levels of the same cell with nothing added. They can be tail states, and they and the film's own traps can lie on the miscoordinated atoms that a fast quench leaves. U is the level at which a charge gains an electron less that at which it loses one. It is given only at sites where every carrier is on or beside the defect, so its mean needn't be the difference of the mean levels. A carrier counts as spread if under about half of it lies in a sphere of 15 atoms' volume. So small a cell can't hold a shallow, hydrogen-like state. A state with no unpaired electron is spin-restricted. Each method has its own state of each charge, which is the lowest that it found, except that one with a spread carrier has to be 0.7 eV lower to count, and one with a carrier trapped elsewhere 0.5 eV. Charges that weren't tried can be lower, as the film itself can trap further carriers. A bond is any contact within 0.45 Å of the covalent radii's sum that no third atom bridges at over 80°. Formation energies have the Fermi level at the method's own valence edge, and exchange atoms with H₂ molecules and O₂ molecules. They leave out what the glass itself gained, where undoing the defect shows a gain.", "charges_tried": ["+1", "0", "−1"], "sites": 6, "levels": [{"charges": "+1/0", "above_valence_edge_in_hse06_ev": {"mean": 3.65, "standard_deviation": 0.22, "sites": 6}, "below_conduction_edge_in_hse06_ev": {"mean": 0.59, "standard_deviation": 0.19, "sites": 6}, "above_valence_edge_by_site_in_hse06_ev": [3.78, 3.95, 3.79, 3.49, 3.52, 3.37], "above_valence_edge_in_r2scan_ev": {"mean": 2.85, "standard_deviation": 0.04, "sites": 6}, "notes_on_hse06": ["At all 6 sites the spin changes on the atoms beside the H, and hardly on the H itself."]}, {"charges": "0/−1", "above_valence_edge_in_hse06_ev": {"mean": 3.46, "standard_deviation": 0.17, "sites": 6}, "below_conduction_edge_in_hse06_ev": {"mean": 0.78, "standard_deviation": 0.19, "sites": 6}, "above_valence_edge_by_site_in_hse06_ev": [3.32, 3.29, 3.47, 3.4, 3.76, 3.5], "above_valence_edge_in_r2scan_ev": {"mean": 2.94, "standard_deviation": 0.05, "sites": 6}, "notes_on_hse06": ["At all 6 sites a carrier lies mainly on the film's atoms beyond the defect's first neighbours at charge −1, in a trap that the film has anyway or that the defect made."]}, {"charges": "+1/−1", "above_valence_edge_in_hse06_ev": {"mean": 3.55, "standard_deviation": 0.09, "sites": 6}, "below_conduction_edge_in_hse06_ev": {"mean": 0.69, "standard_deviation": 0.08, "sites": 6}, "above_valence_edge_by_site_in_hse06_ev": [3.55, 3.62, 3.63, 3.45, 3.64, 3.44], "above_valence_edge_in_r2scan_ev": {"mean": 2.89, "standard_deviation": 0.04, "sites": 6}, "notes_on_hse06": ["At all 6 sites a carrier lies mainly on the film's atoms beyond the defect's first neighbours at charge −1, in a trap that the film has anyway or that the defect made."]}], "vertical_levels": [{"from_charge": "0", "to_charge": "+1", "above_valence_edge_in_hse06_ev": {"mean": 2.6, "standard_deviation": 0.17, "sites": 6}, "below_conduction_edge_in_hse06_ev": {"mean": 1.64, "standard_deviation": 0.14, "sites": 6}, "above_valence_edge_by_site_in_hse06_ev": [2.74, 2.86, 2.57, 2.56, 2.46, 2.4]}], "states_in_hse06": [{"charge": "+1", "sites_where_it_is_the_lowest_of_the_charges_tried_somewhere_in_the_gap": 6, "sites_by_unpaired_electrons": {"0": 6}, "bonds_of_the_added_H": {"Ti": {"mean_number": 2.0, "mean_length_angstrom": 1.91}}, "formation_energy_in_hse06_ev": {"mean": 0.46, "standard_deviation": 0.32, "sites": 6}, "formation_energy_in_r2scan_ev": {"mean": 1.46, "standard_deviation": 0.31, "sites": 6}}, {"charge": "0", "sites_by_where_its_carriers_lie": {"on or beside the defect": 6}, "sites_where_it_is_the_lowest_of_the_charges_tried_somewhere_in_the_gap": 2, "sites_by_unpaired_electrons": {"1": 6}, "sites_by_element_with_most_spin": {"Ti": 6}, "spin_on_the_added_H_where_the_state_has_unpaired_electrons": {"mean": 0.04, "standard_deviation": 0.01, "sites": 6}, "bonds_of_the_added_H": {"Ti": {"mean_number": 2.3, "mean_length_angstrom": 1.96}}, "formation_energy_in_hse06_ev": {"mean": 4.11, "standard_deviation": 0.24, "sites": 6}, "formation_energy_in_r2scan_ev": {"mean": 4.3, "standard_deviation": 0.33, "sites": 6}}, {"charge": "−1", "sites_by_where_its_carriers_lie": {"some trapped elsewhere in the film": 6}, "sites_where_it_is_the_lowest_of_the_charges_tried_somewhere_in_the_gap": 6, "sites_by_unpaired_electrons": {"2": 6}, "sites_by_element_with_most_spin": {"Ti": 6}, "spin_on_the_added_H_where_the_state_has_unpaired_electrons": {"mean": 0.01, "standard_deviation": 0.02, "sites": 6}, "bonds_of_the_added_H": {"Ti": {"mean_number": 2.0, "mean_length_angstrom": 1.91}}, "formation_energy_in_hse06_ev": {"mean": 7.56, "standard_deviation": 0.35, "sites": 6}, "formation_energy_in_r2scan_ev": {"mean": 7.24, "standard_deviation": 0.32, "sites": 6}}], "film": {"cells": 6, "atoms_in_a_cell": {"O": 72, "Ti": 36}, "atoms_of_all_its_cells_by_number_of_bonds_in_r2scan": {"O": {"2": 92, "3": 292, "4": 48}, "Ti": {"4": 3, "5": 57, "6": 137, "7": 19}}, "density_in_r2scan_rvv10_g_per_cm3": 3.85, "static_dielectric_constant_in_r2scan": 33.0, "electronic_dielectric_constant_in_r2scan": 5.6, "gap_in_hse06_ev": 4.24, "gap_in_r2scan_ev": 2.98, "cells_found_to_trap_one_hole_stably_with_nothing_added_in_hse06": "6 of 6", "level_of_that_hole_above_valence_edge_in_hse06_ev": {"mean": 1.12, "standard_deviation": 0.08, "sites": 6}, "cells_found_to_trap_one_electron_stably_with_nothing_added_in_hse06": "6 of 6", "level_of_that_electron_above_valence_edge_in_hse06_ev": {"mean": 3.54, "standard_deviation": 0.08, "sites": 6}}, "run_times": ["a batch of r²SCAN relaxations in our DFT code, 66 runs (108 atoms): 12 to 745 s each on 16 vCPUs (AMD EPYC).", "a batch of HSE06 relaxations in our DFT code, 35 runs (2 to 108 atoms): 13 to 1,200 s each on 16 vCPUs (AMD EPYC).", "a batch of HSE06 single points in our DFT code, 6 runs (108 atoms): 35 to 48 s each on 16 vCPUs (AMD EPYC)."]}